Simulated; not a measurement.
{"formula": "ZnBeSe2", "space_group": "I-42d", "property": "point defect", "of": {"defect": "interstitial Se"}, "method": {"name": "r²SCAN supercell at one k-point, searched from several starting structures in PBEsol, corrected for its size, and set against HSE06's band edges", "program": "VASP 6.6.1, with our DFT code for the band edges and the permittivity, and pydefect 0.10.1 for the correction", "known_error": "This sort of defect wasn't checked systematically, but donors' levels deeper than 0.1 eV were 0.4 eV from measured ones on average, and anion vacancies' 0.6 eV; formation energies were 0.5 eV off for Schottky and Frenkel pairs, nearly all in halides, and a like calculation of neutral oxygen vacancies was 0.8 eV off."}, "notes": ["Charges from +2 to −2 were calculated, in a supercell of 48 atoms whose images lie 10.1 Å apart. There, at one mean-value k-point, away from Γ, VASP relaxed 17 defect structures with PBEsol, and then, with r²SCAN, the best at each charge that the defect held. A relaxation stops, often at its first step in the second functional, once it is predicted to gain under 4 meV more in the first or 8 meV in the second, and that gain is counted. One that runs out of steps may have up to 50 meV left. The size correction (after Kumagai and Oba) uses a static permittivity of 8.6 to 8.7 by axis.", "The remaining notes are on the crystal's structure and ground state.", "The gap in r²SCAN is typically 20 to 30% too narrow, by our tests."], "caution": "Some of these results are doubtful; see the notes after them.", "values": {"host_band_gap_eV": 3.61, "stable_charges": [2, 1, 0, -2], "transition_levels": [{"charges": "+2/+1", "above_valence_band_eV": 0.26, "below_conduction_band_eV": 3.35}, {"charges": "+1/0", "above_valence_band_eV": 0.57, "below_conduction_band_eV": 3.04}, {"charges": "0/-2", "above_valence_band_eV": 3.2, "below_conduction_band_eV": 0.41}], "formation_energy_with_fermi_level_at_valence_band_top_eV": {"+2": 2.27, "+1": 2.53, "0": 3.1, "-1": 6.4, "-2": 9.5}, "formation_energy_with_fermi_level_in_mid_gap_eV": 3.1, "growth_for_these_energies": {"favours_the_defect": "most", "chemical_potentials_from_elements_at_0_K_eV": {"Se": 0.0}, "in_equilibrium_with": ["the phases into which the crystal would decompose, in its place", "elemental Se"]}, "opposite_growth": {"chemical_potentials_from_elements_at_0_K_eV": {"Se": -1.7}, "in_equilibrium_with": ["the phases into which the crystal would decompose, in its place", "elemental Zn", "solid ZnSe from the Materials Project"], "adds_to_formation_energy_eV": 1.7}, "unpaired_electrons": {"+2": 0, "+1": 1, "0": 0, "-2": 0}, "capture_of_a_carrier": {"charge_before": 1, "captures": "electron", "zero_phonon_line_eV": 3.04, "relaxation_energy_eV": 0.33, "mean_phonon_energy_meV": 31, "huang_rhys_factor": 10.5, "classical_barrier_to_nonradiative_capture_eV": 5.59, "emission_peak_if_radiative_eV": 2.71, "emission_width_at_300_K_eV": 0.32}}, "structure": {"cell": {"a": 5.434, "c": 10.711}, "sites": [["Zn", "4a", 0, 0, 0], ["Be", "4b", 0, 0, 0.5], ["Se", "8d", 0.2815, 0.25, 0.125]], "relaxed_in": "r²SCAN", "starting_structure": "a calculated one, made by putting other elements into a structure from the Materials Project or the Crystallography Open Database and relaxing it with the learned potential PET-OMat"}, "ground_state": {"method": "r²SCAN", "program": "our DFT code", "energy_above_hull_meV_per_atom": 10, "magnetic_order": "none"}, "notes_on_the_results": {"notes": ["Aligned by the mean electrostatic potential, HSE06's valence-band top lies 0.34 eV below r²SCAN's, and its conduction-band bottom 0.11 eV above r²SCAN's, whose gap is 3.16 eV with the supercell's settings. Unless it is said below, a deep level stays put while those edges move, so its depth changes by that edge's shift.", "The level (0/−2) takes more than one electron at once (negative U), and there the charge −1 lies 0.10 eV higher.", "At a charge of −2, it has 2 Be at 2.17 Å and 2 Zn at 2.32 Å. At a charge of 0, it has 1 Be at 2.09 Å, 1 Se at 2.33 Å and 2 Zn at 2.57 to 2.74 Å, and one Se atom has moved 1.2 Å away from it. At a charge of +1, with one unpaired electron and 62% of the atoms' spin on two Se, it has 1 Be at 2.14 Å, 1 Se at 2.27 Å and 1 Zn at 2.63 Å, and one Se atom has moved 1.2 Å away from it. At a charge of +2, it has 1 Zn at 2.39 Å and 2 Se at 2.41 Å, and one Zn atom has moved 1.5 Å away from it.", "These energies put the crystal 10 meV per atom above its competing phases of other formulas, which is within the functional's error, so it is taken as level with them, which narrows the chemical potentials' range or fixes them.", "At a charge of +1 the defect can capture an electron from the conduction-band bottom, which frees 3.04 eV. The atoms then move, by 4.7 amu^½ Å in mass-weighted distance, and give 0.33 eV to phonons, so the emission peaks at 2.71 eV. Of that relaxation, 0.10 eV is the correction for the cell's size, mostly for the ions' polarisation beyond it. The motion and its forces are only those within the cell. By the forces that set off that motion, the phonons' mean energy is 31 meV, and so the Huang–Rhys factor is 10. That makes the band 0.24 eV wide at half its height in the cold, and 0.32 eV at 300 K. The two states' parabolas cross 5.6 eV up, which is the classical barrier to capture without light. Any error in HSE06's gap passes into these energies. Stiff modes rule the phonons' mean energy, so the Huang–Rhys factor is a lower bound. In our tests in GaN, this method's emission peaks were 0.15 to 0.9 eV too low.", "That near the valence-band top, and at so high a charge, (+2/+1) may not lie in the gap at all, given the error of the correction for the cell's size. Not every starting structure settled in the search for a distortion that traps a hole at a charge of −2, so a lower state at a charge of −1 may have been missed.", "These further numbers aren't settled. At a charge of −1 the search for a trapped hole found one that is bound by 2.90 eV, but without the hole that structure relaxes in PBEsol to 0.26 eV below the counted one at −2. The distortion that traps the hole costs 0.58 eV, so that its light would peak at 0.13 eV.", "The level (+2/+1) lies inside r²SCAN's own valence band, and would leave the gap if it moved with that edge to HSE06's. Each charge's spin was chosen at a k-point that splits degenerate levels, and in PBEsol unless another came close there, so a higher one may be the true one. Only its likeliest places were calculated, so a lower one may have been missed. Only the nearest neighbours are listed, so longer bonds may be left out. HSE06 often makes so wide a gap too narrow, by a few tenths of an eV or, in the widest, by over 2 eV, so levels may lie further from one edge or both than is given, and one just inside the true gap may be missed. The edges' error also passes into the formation energies of charged states, and of those with a shallow or localised carrier."]}, "run_times": {"this_property": ["Our DFT code, r²SCAN single point (8 atoms, 75 k-points): 7 s on 4 vCPUs (AMD EPYC).", "Our DFT code, HSE06 single point with band energies (8 atoms, 32 k-points, bands at 1 k-point): 26 s on 16 vCPUs (AMD EPYC).", "Our DFT code, r²SCAN single point with band energies (8 atoms, 147 k-points, bands at 4 k-points): 8 s on 4 vCPUs (AMD EPYC).", "Our DFT code, r²SCAN DFPT Γ-point phonons, permittivity and Born charges with their ground state (8 atoms, 75 k-points, further k-points of its own for the field's response): 17 s on 16 vCPUs (AMD EPYC).", "pydefect, finite-size charge corrections, 24 runs: 2 to 4 s each on 4 vCPUs, summing to 60 s.", "Its runs, timed or not, include those on the perfect crystal, and any on an element, but not those behind its hull of competing phases."]}}